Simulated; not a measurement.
{"formula": "Li6B4O9", "space_group": "P2_1/c", "property": "refractive index and optical absorption", "method": {"name": "r²SCAN by independent particles, moved to HSE06's gap, without excitons, local fields, phonons or spin–orbit coupling", "program": "dft", "known_error": "In our tests on 54 crystals with direct gaps over 1.2 eV, it missed the refractive index measured below the gap by 3% on average, while Abbe numbers were about a quarter too high, and absorption near the edge was often only half the measured."}, "notes": ["Local fields, which are strong in a molecule or a molecular ion, would lower the index most along its bonds, and can halve the birefringence.", "The onsets share the error of HSE06's gap. In our tests on 19 crystals other than halides to which it gave over 6 eV, HSE06 missed the measured gap, mostly an edge of absorption, by 0.65 eV on average, and was usually too narrow.", "The remaining notes are on the crystal's structure and ground state.", "The gap in r²SCAN is typically 20 to 30% too narrow, by our tests."], "structure": {"cell": {"a": 3.301, "b": 23.332, "c": 9.555, "beta": 107.09}, "sites": [["Li", "4e", 0.1284, 0.2065, 0.3026], ["Li", "4e", 0.129, 0.5575, 0.4592], ["Li", "4e", 0.248, 0.0417, 0.4895], ["Li", "4e", 0.305, 0.7038, 0.6487], ["Li", "4e", 0.3526, 0.143, 0.0226], ["Li", "4e", 0.3644, 0.6199, 0.1815], ["B", "4e", 0.3756, 0.1479, 0.5645], ["B", "4e", 0.369, 0.586, 0.7028], ["B", "4e", 0.4218, 0.2429, 0.083], ["B", "4e", 0.496, 0.0234, 0.2376], ["O", "4e", 0.2166, 0.1405, 0.4208], ["O", "4e", 0.244, 0.6242, 0.5942], ["O", "4e", 0.2673, 0.2316, 0.9387], ["O", "4e", 0.3151, 0.5281, 0.6627], ["O", "4e", 0.3378, 0.5263, 0.1171], ["O", "4e", 0.446, 0.0979, 0.6505], ["O", "4e", 0.4632, 0.0692, 0.1456], ["O", "4e", 0.4826, 0.1995, 0.6383], ["O", "4e", 0.4684, 0.7015, 0.3125]], "relaxed_in": "r²SCAN", "starting_structure": "a measured one from the Crystallography Open Database"}, "values": {"refractive_index_at_long_wavelengths": 1.55, "electronic_permittivity": 2.41, "refractive_index_at_589_nm": 1.56, "refractive_index_at_589_nm_by_polarisation": {"at 6° from a": 1.5, "along b": 1.59, "nearly perpendicular to the ab plane": 1.6}, "birefringence_at_long_wavelengths": 0.098, "birefringence_at_589_nm": 0.102, "abbe_number": 74, "onset_of_direct_absorption_at_1_per_μm_eV": 7.34, "onset_above_band_gap_eV": 0.46, "onset_of_direct_absorption_at_10_per_μm_eV": 8.42, "direct_absorption_at_589_nm_per_μm": 0, "efficiency_of_an_ideal_solar_cell_0.5_μm_thick_by_direct_absorption_percent": 0.0}, "ground_state": {"method": "r²SCAN", "program": "dft", "energy_above_hull_meV_per_atom": 8, "magnetic_order": "none"}, "notes_on_the_results": {"notes": ["Every transition is moved up by 1.21 eV, which makes the least direct gap 6.90 eV, as in HSE06. The band gap in HSE06 is 6.87 eV, and without phonons nothing is absorbed between the two.", "The transition across r²SCAN's least direct gap, at Γ, is weak: its Kane energy 2|p|²/m is 0.08 eV, as a mean over polarisations. That is summed over the 2 transitions within about 0.03 eV of the lowest. The first transition at that point whose mean Kane energy is 1 eV or more lies 2.08 eV higher.", "Direct absorption that is under 1 per μm, but can still matter in a thick piece, begins at the least direct gap of 6.90 eV.", "Some polarisation reaches 1 per μm at 7.00 eV, and at 7.77 eV all of them do, a spread of 0.77 eV. The first polarisation lies along b and the last along a, 90° apart.", "Up to 14 eV, the mean ε₂, smoothed by 0.1 eV, has peaks of 2.2 at 9.6 eV, 2.3 at 10.3 eV and 2.8 at 12.0 eV."]}, "run_times": {"this_property": ["HSE06 single point with band energies (76 atoms, 10 k-points, bands at 7 k-points): 37 s on 32 vCPUs (AMD EPYC).", "r²SCAN single point with independent-particle optics (76 atoms, 28 k-points, 14-point k-mesh for the optics, 354 bands, k·p interpolation between the k-points): 72 s on 16 vCPUs (AMD EPYC).", "r²SCAN single point with independent-particle optics (76 atoms, 28 k-points, 1 k-point for the optics, 129 empty bands): 38 s on 16 vCPUs (AMD EPYC).", "Together these used 49 vCPU-minutes."]}}